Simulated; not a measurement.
{"formula": "Ni2SbTe", "space_group": "P-6m2", "property": "plasma frequency and Fermi velocity", "method": {"name": "r²SCAN", "program": "The DFT code and BoltzTraP2 26.3.1", "known_error": "In our tests on 28 metals, its plasma frequencies missed the measured ones by 13% in the median and were mostly too high, most of all in the magnets Fe and FeSn, at 1.7 and 2.6 times the measured."}, "notes": ["BoltzTraP2 interpolated the bands from 560 irreducible k-points. The sums over the Fermi surface are at 300 K, without spin–orbit coupling. The plasma frequency is Drude's, unscreened. All electrons are taken to have one mean free path λ, which isn't calculated. Correlations that make electrons heavier are left out."], "values": {"plasma_frequency_eV": 5.42, "rms_fermi_velocity_1e5_m_per_s": 5.75, "resistivity_times_mean_free_path_1e-16_ohm_m2": 10.4, "lowest_plasma_frequency_eV": 5.15, "highest_plasma_frequency_eV": 5.55, "resistivity_times_mean_free_path_along_best_axis_1e-16_ohm_m2": 10.0, "resistivity_times_mean_free_path_along_worst_axis_1e-16_ohm_m2": 11.2}, "structure": {"cell": {"a": 3.966, "c": 5.201}, "sites": [["Ni", "2g", 0, 0, 0.2464], ["Sb", "1c", "1/3", "2/3", 0], ["Te", "1f", "2/3", "1/3", 0.5]], "relaxed_in": "r²SCAN", "starting_structure": "a calculated one from the Materials Project"}, "ground_state": {"method": "r²SCAN", "program": "dft", "energy_above_hull_meV_per_atom": 42, "magnetic_order": "none"}, "notes_on_the_results": {"notes": ["The plasma frequency is 5.55 eV in the ab plane and 5.15 along c, with a root mean square of 5.42. On their own k-mesh, these sums have 0.60 states per eV and atom at the Fermi level.", "The resistivity times λ is 10.0 × 10⁻¹⁶ Ω m² in the ab plane and 11.2 along c, with a harmonic mean of 10.4."]}, "run_times": {"this_property": ["r²SCAN single point with band energies, 5 runs (4 atoms, 800 k-points): from 6 s (bands at 95 k-points) to 31 s (bands at 320 k-points) on 4 vCPUs, summing to 84 s.", "BoltzTraP2, band interpolation and Boltzmann transport, 3 runs (4 atoms, 6 bands): from 7 s (95 irreducible k-points) to 12 s (560 irreducible k-points) on 4 vCPUs (AMD EPYC), summing to 27 s.", "Together these used 7.4 vCPU-minutes."]}}